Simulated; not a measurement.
{"formula": "CaAgRhF6", "space_group": "P4_2nm", "property": "Bader charges", "method": {"name": "r²SCAN, with Bader's analysis of the density", "program": "our DFT code", "known_error": "In our tests on over 100 crystals, our DFT code's and VASP's mean charges of an element differed by 0.01 e in the median, and by about 0.3 e at most, in perchlorates, where our DFT code's match a calculation with all the electrons."}, "notes": ["A Bader charge is not an oxidation state: in a salt it's usually smaller, and in an alloy it also counts how the atoms share the space.", "Our own script averages the atoms' charges, and gives any maximum of the density on a bond between two like atoms of a non-metal or metalloid to those atoms.", "The remaining notes are on the crystal's structure and ground state.", "r²SCAN puts Cu's and Ag's filled d levels too high, so such a compound's gap is typically 1 to 2 eV too narrow, and can close."], "values": {"mean_charges_e": {"Ag": 0.83, "Ca": 1.71, "Rh": 1.68, "F": -0.7}, "mean_basin_volumes_Å3": {"Ag": 19.4, "Ca": 12.3, "Rh": 12.2, "F": 15.0}}, "structure": {"cell": {"a": 5.111, "c": 10.268}, "sites": [["Ag", "2a", 0, 0, 0], ["Ca", "2a", 0, 0, 0.3274], ["Rh", "2a", 0, 0, 0.664], ["F", "4c", 0.1767, 0.1767, 0.5151], ["F", "4c", 0.1895, 0.1895, 0.805], ["F", "4c", 0.2251, 0.2251, 0.1721]], "relaxed_in": "r²SCAN", "starting_structure": "a calculated one from the Alexandria database"}, "ground_state": {"method": "r²SCAN", "program": "our DFT code", "energy_above_hull_meV_per_atom": 38, "magnetic_order": "none"}, "run_times": {"this_property": ["Our DFT code, r²SCAN single point with Bader charges (18 atoms, 150 k-points): 31 s on 4 vCPUs (AMD EPYC)."]}}